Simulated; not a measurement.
{"formula": "Pb4TeSe3", "space_group": "Cmmm", "property": "refractive index and optical absorption", "method": {"name": "r²SCAN+rVV10 by independent particles, moved to HSE06's gap, without excitons, local fields, phonons or spin–orbit coupling", "program": "dft", "known_error": "In our test on PbTe, whose gap spin–orbit coupling nearly closes, this method falsely made it a solar cell of 28% efficiency."}, "notes": ["If p, d or f levels of Pb and Te form a band edge, spin–orbit coupling mixes them, which can brighten a weak or forbidden transition, though not one that parity forbids.", "The onsets share the error of HSE06's gap. In our tests on 56 compounds of Tl, Pb or Bi, HSE06 without spin–orbit coupling missed the measured gap by 0.5 eV on average, and was usually too wide.", "Coordinates of k are in the reciprocal axes of the conventional cell.", "The remaining notes are on the crystal's structure and ground state.", "Without spin–orbit coupling, the gap in r²SCAN+rVV10 of a compound of Pb, Bi or Po can be far wider than the real one, as it is in PbTe and Bi₂Te₃.", "With spin–orbit coupling a gap in r²SCAN+rVV10 is usually too narrow, so it needn't be nearer the real one than the gap without."], "caution": "Some of these results are doubtful; see the notes after them.", "values": {"refractive_index_at_long_wavelengths": 4.25, "electronic_permittivity": 18.1, "refractive_index_at_589_nm": 6.04, "refractive_index_at_589_nm_by_polarisation": {"along a": 6.02, "along b": 6.03, "along c": 6.07}, "birefringence_at_long_wavelengths": 0.01, "birefringence_at_589_nm": 0.054, "abbe_number": null, "onset_of_direct_absorption_at_1_per_μm_eV": 1.09, "onset_above_band_gap_eV": 0.51, "onset_of_direct_absorption_at_10_per_μm_eV": 1.77, "direct_absorption_at_589_nm_per_μm": 28, "efficiency_of_an_ideal_solar_cell_0.5_μm_thick_by_direct_absorption_percent": 13.5}, "structure": {"cell": {"a": 8.807, "b": 12.462, "c": 4.407}, "sites": [["Pb", "4g", 0.2392, 0, 0], ["Pb", "4j", 0, 0.2448, 0.5], ["Te", "2c", 0.5, 0, 0.5], ["Se", "2d", 0, 0, 0.5], ["Se", "4e", 0.25, 0.25, 0]], "relaxed_in": "r²SCAN+rVV10", "starting_structure": "a calculated one from the Alexandria database"}, "ground_state": {"method": "r²SCAN+rVV10", "program": "dft", "energy_above_hull_meV_per_atom": 14, "magnetic_order": "none"}, "notes_on_the_results": {"notes": ["Spin–orbit coupling takes much of HSE06's gap, so this spectrum, which lacks it, may be far from the real one.", "Every transition is moved up by 0.15 eV, which makes the least direct gap 0.59 eV, as in HSE06. That is also its band gap, to within 0.02 eV.", "The transition across r²SCAN+rVV10's least direct gap, at the zone-boundary point k = (0, 1, 0.5), is weak: its Kane energy 2|p|²/m is 0.18 eV, as a mean over polarisations (0.00 along a, 0.54 along b and 0.00 along c). The first transition at that point whose mean Kane energy is 1 eV or more lies 1.24 eV higher.", "Direct absorption that is under 1 per μm, but can still matter in a thick piece, begins at the least direct gap of 0.59 eV.", "The polarisations' onsets lie close together: their spread, from where one reaches 1 per μm to where all do, is 0.01 eV.", "Up to 8 eV, the mean ε₂, smoothed by 0.1 eV, has peaks of 48 at 2.7 eV and 3.8 at 7.3 eV.", "Light of 589 nm lies above the direct gap, so the index there is the real part of a complex one, which we haven't tested and which can change fast with the wavelength. The mean index rises by 0.6982 from 656 to 486 nm, for an Abbe number of 7.2, which doesn't count, since the crystal absorbs at or near those wavelengths.", "Sunlight (AM1.5G) offers 63.2 mA/cm² above the band gap of 0.58 eV, of which a film 500 nm thick on a mirror, with no reflection at its front, absorbs 47.8. With only the radiative loss of a perfect absorber with that gap, a film's efficiency would be 13.5%.", "Spin–orbit coupling, which is left out, leaves little or no band gap, and may move the onsets too. A solar cell's efficiency could be far from this one."]}, "run_times": {"this_property": ["HSE06 single point (8 atoms, 54 k-points): 9 s on 16 vCPUs (AMD EPYC).", "r²SCAN+rVV10 single point with independent-particle optics (8 atoms, 128 k-points, 103 bands, k·p interpolation between the k-points): 44 s on 4 vCPUs (Intel Xeon).", "r²SCAN+rVV10 single point with independent-particle optics (8 atoms, 128 k-points, 1 k-point for the optics, 12 empty bands): 22 s on 4 vCPUs (AMD EPYC).", "Together these used 6.8 vCPU-minutes."]}}